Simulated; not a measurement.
{"formula": "Cu6TaO8", "space_group": "I422", "property": "band gap", "method": {"name": "HSE06, without phonons or spin–orbit coupling", "program": "dft", "known_error": "In our tests HSE06 left no gap in two magnets that are measured to have one of about 1 eV or more."}, "notes": ["The calculation keeps the crystal's symmetry, so it could miss a gap that needs orbitals or charges to order, or atoms to pair.", "The remaining notes are on the crystal's structure and ground state.", "r²SCAN binds monovalent Cu in oxides too weakly against divalent Cu and the metal, by about 0.1 eV for each Cu atom in our test against measurement. So it makes Cu₂O unstable against CuO and Cu, though the real one is stable.", "Without a U, r²SCAN can turn an insulating oxide or halide with moments into a metal.", "r²SCAN can give a metal moments that are too large, or that the real one lacks, and can choose the wrong order."], "values": {"band_gap_eV": 0.0, "sizes_of_the_largest_moments_within_atomic_spheres_μB": {"Cu": 0.63}}, "structure": {"cell": {"a": 6.443, "c": 9.178}, "sites": [["Cu", "4c", 0, 0.5, 0], ["Cu", "8j", 0.267, 0.767, 0.25], ["Ta", "2a", 0, 0, 0], ["O", "16k", 0.0208, 0.2701, 0.8661]], "relaxed_in": "r²SCAN", "starting_structure": "a calculated one from the Alexandria database"}, "ground_state": {"method": "r²SCAN", "program": "dft", "energy_above_hull_meV_per_atom": 124, "band_gap_eV": 0.0, "band_gap_with_spin_orbit_eV": 0.0, "magnetic_order": "antiferromagnetic"}, "notes_on_the_results": {"notes": ["The remaining notes are on the crystal's structure and ground state.", "The crystal's relaxation began in space group Fm-3m with 15 atoms in the primitive cell, and didn't keep that symmetry.", "The ground state's Fermi level lies about 0.3 eV above a gap of about 0.3 eV, with 2 electrons between them for every 30 atoms."]}, "run_times": {"this_property": ["HSE06 single point with band energies, 2 runs (30 atoms, 75 k-points, bands at 7 k-points, spin-polarised): 2.7 to 2.8 min each on 32 vCPUs (AMD EPYC).", "PBEsol+U single point, 2 runs (30 atoms, 8 k-points, spin-polarised): 15 s each on 4 vCPUs (AMD EPYC).", "PBEsol+U search for the lowest filling of the orbitals (30 atoms, 8 k-points, spin-polarised, light settings): 60 s on 4 vCPUs (AMD EPYC).", "Together these used 3.0 vCPU-hours."]}}